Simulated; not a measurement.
{"formula": "ScZr5Al6", "space_group": "Immm", "property": "electric field gradients and quadrupole couplings", "method": {"name": "r²SCAN", "program": "dft", "known_error": "In our tests on 74 crystals, 83 quadrupole couplings of various elements lay typically 10% from the measured ones, and within 25% four times in five, though small ones can be far off."}, "notes": ["The gradients are for atoms at rest. Vzz is the tensor's principal value of largest size. A coupling is the size of eQVzz/h, for the isotope's tabulated quadrupole moment Q (Stone, IAEA, INDC(NDS)-0833, 2021). A site's number counts its element's sites in the structure's order."], "caution": "Some of these results are doubtful; see the notes after them.", "values": {"sites": {"Sc": {"Vzz_1e21_V_per_m2": 1.19, "asymmetry": 0.44, "isotope": "45Sc", "quadrupole_coupling_size_MHz": 6.32, "highest_NQR_line_MHz": 1.33}, "Zr1": {"Vzz_1e21_V_per_m2": 2.89, "asymmetry": 0.69, "isotope": "91Zr", "quadrupole_coupling_size_MHz": 12.3, "highest_NQR_line_MHz": 3.42}, "Zr2": {"Vzz_1e21_V_per_m2": 4.02, "asymmetry": 0.08, "isotope": "91Zr", "quadrupole_coupling_size_MHz": 17.1, "highest_NQR_line_MHz": 5.13}, "Zr3": {"Vzz_1e21_V_per_m2": 1.95, "asymmetry": 0.57, "isotope": "91Zr", "quadrupole_coupling_size_MHz": 8.31, "highest_NQR_line_MHz": 2.36}, "Al1": {"Vzz_1e21_V_per_m2": -2.71, "asymmetry": 0.14, "Vzz_axis": "along b", "isotope": "27Al", "quadrupole_coupling_size_MHz": 9.62, "highest_NQR_line_MHz": 2.88}, "Al2": {"Vzz_1e21_V_per_m2": -2.54, "asymmetry": 0.09, "Vzz_axis": "along b", "isotope": "27Al", "quadrupole_coupling_size_MHz": 9.0, "highest_NQR_line_MHz": 2.7}}}, "structure": {"cell": {"a": 4.295, "b": 8.331, "c": 12.888}, "sites": [["Sc", "2a", 0, 0, 0], ["Zr", "2d", 0.5, 0, 0.5], ["Zr", "4i", 0, 0, 0.3343], ["Zr", "4j", 0.5, 0, 0.1659], ["Al", "4h", 0, 0.2494, 0.5], ["Al", "8l", 0, 0.2504, 0.1677]], "relaxed_in": "r²SCAN", "starting_structure": "a calculated one from the Alexandria database"}, "ground_state": {"method": "r²SCAN", "program": "dft", "energy_above_hull_meV_per_atom": 59, "magnetic_order": "none"}, "notes_on_the_results": {"notes": ["By Löwdin's projections, Al1's p orbital along the axis of Vzz holds 0.94 electrons, and the two across it 0.74 each on average; Al2's p orbital along the axis of Vzz holds 0.92 electrons, and the two across it 0.74 each on average. These counts move charge from anions to cations, so they compare only between sites with like neighbours, and to about 0.03 electron. In our tests an imbalance of under 0.2 electron followed the gradient poorly.", "At Sc, Zr1, Zr2 and Zr3, a coarser mesh of k-points may change the gradient by up to a quarter, or by 0.04 × 10²¹ V/m² where it is small."]}, "run_times": {"this_property": ["r²SCAN single point with electric field gradients, 2 runs (12 atoms): 7 s (400 k-points) and 11 s (864 k-points) on 16 vCPUs (AMD EPYC).", "r²SCAN single point (12 atoms, 400 k-points): 9 s on 16 vCPUs (AMD EPYC).", "Together these used 7.2 vCPU-minutes."]}}